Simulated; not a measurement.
{"formula": "Tl2HfBr5Cl", "space_group": "I4mm", "property": "electric field gradients and quadrupole couplings", "method": {"name": "r²SCAN+rVV10", "program": "dft", "known_error": "In our tests on 74 crystals, 83 quadrupole couplings of various elements lay typically 10% from the measured ones, and within 25% four times in five, though small ones can be far off."}, "notes": ["The gradients are for atoms at rest. Vzz is the tensor's principal value of largest size. A coupling is the size of eQVzz/h, for the isotope's tabulated quadrupole moment Q (Stone, IAEA, INDC(NDS)-0833, 2021). A site's number counts its element's sites in the structure's order.", "Spin–orbit coupling is left out, which can move the gradients at and beside Tl and Hf. In our tests it moved some heavy elements' by next to nothing, and Bi's in Bi₂Se₃ by over half.", "We haven't compared a gradient at Tl with measurement, so the known error doesn't cover it.", "The remaining notes are on the crystal's structure and ground state.", "The gap of a halide in r²SCAN+rVV10 is typically 25 to 35% too narrow, by our tests.", "With spin–orbit coupling a gap in r²SCAN+rVV10 is usually too narrow, so it needn't be nearer the real one than the gap without."], "caution": "The crystal's structure or ground state is in some doubt; see the notes after the results.", "structure": {"cell": {"a": 7.383, "c": 10.113}, "sites": [["Tl", "4b", 0, 0.5, 0], ["Hf", "2a", 0, 0, 0.2509], ["Br", "2a", 0, 0, 0.9944], ["Br", "8c", 0.2494, 0.2494, 0.2465], ["Cl", "2a", 0, 0, 0.4902]], "relaxed_in": "r²SCAN+rVV10", "starting_structure": "a calculated one from the Alexandria database"}, "values": {"sites": {"Tl": {"Vzz_1e21_V_per_m2": 2.13, "asymmetry": 0.11}, "Hf": {"Vzz_1e21_V_per_m2": -7.78, "asymmetry": 0.0, "isotope": "177Hf", "quadrupole_coupling_size_MHz": 634, "highest_NQR_line_MHz": 136}, "Br1": {"Vzz_1e21_V_per_m2": 8.72, "asymmetry": 0.0, "isotope": "79Br", "quadrupole_coupling_size_MHz": 65.1, "highest_NQR_line_MHz": 32.5}, "Br2": {"Vzz_1e21_V_per_m2": 9.02, "asymmetry": 0.17, "isotope": "79Br", "quadrupole_coupling_size_MHz": 67.3, "highest_NQR_line_MHz": 33.8}, "Cl": {"Vzz_1e21_V_per_m2": 3.81, "asymmetry": 0.0, "Vzz_axis": "along c (towards a neighbouring Hf)", "isotope": "35Cl", "quadrupole_coupling_size_MHz": 7.52, "highest_NQR_line_MHz": 3.76}}}, "ground_state": {"method": "r²SCAN+rVV10", "program": "dft", "energy_above_hull_meV_per_atom": 10, "magnetic_order": "none"}, "notes_on_the_results": {"notes": ["By Löwdin's projections, Cl's p orbital along the axis of Vzz holds 1.75 electrons, and the two across it 1.83 each on average. These counts move charge from anions to cations, so they compare only between sites with like neighbours, and to about 0.03 electron. In our tests an imbalance of under 0.2 electron followed the gradient poorly.", "The remaining notes are on the crystal's structure and ground state.", "The crystal's relaxation moved far from the starting structure.", "The crystal's strongest bonds, judged by their lengths, formed layers before its relaxation, and now form a three-dimensional network."]}, "run_times": {"this_property": ["r²SCAN+rVV10 single point with electric field gradients (9 atoms, 5×5×5 k-mesh): 18 s on 4 vCPUs (Intel Xeon).", "r²SCAN+rVV10 single point (9 atoms, 5×5×5 k-mesh): 19 s on 4 vCPUs (Intel Xeon).", "Together these used 2.5 vCPU-minutes."]}}